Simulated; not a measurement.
{"property": "hyperfine couplings of a paramagnetic defect, as ESR and ENDOR would see them", "host": "wurtzite ZnO", "formula": "ZnO", "defect": "Ag on a site of Zn next to Mg on a site of Zn", "symbol": "Ag_Zn–Mg_Zn", "charge": 0, "spin_S": "1/2", "method": "Every coupling is calculated by DFT, and not measured, in the plane-wave PAW program VASP 6.6.1 (a patched build), with the tensors as in Szász, Hornos, Marsman and Gali (Phys. Rev. B 88, 075202). Each is under its method's name: the screened hybrid HSE06; DD-PBE0, an unscreened hybrid with a share of 1/ε∞ = 0.229 of exact exchange (with ε∞ from r²SCAN in our DFT code); the meta-GGA r²SCAN; or the GGA PBEsol. With less exact exchange a trapped carrier tends to spread further. The cell has 140 sites, on r²SCAN's lattice from our DFT code, with the Γ point alone, a cutoff of 405 eV and the PAW files Ag_sv_GW, Mg_pv, O and Zn_GW. The starting structure and the spin came from an earlier search over sites, shapes and spins, in r²SCAN and HSE06 in our DFT code. HSE06 relaxed it at that spin, aiming at forces under 0.05 eV/Å. Each method was then made self-consistent at that one structure and spin, from HSE06's orbitals. To show the one k-point's error, which is probably smaller in the hybrids, PBEsol was also run on a 2×2×2 Monkhorst–Pack mesh. The contact term includes VASP's perturbative term for the core's polarisation at Ag and O, which VASP finds with a GGA's potential in every method. It leaves out the frozen core's polarisation at Mg and Zn. The calculation is scalar-relativistic, with no spin–orbit coupling, and so has no g shift and no orbital term. It has no vibrations either. Nuclear spins, moments and abundances are from EasySpin's table, after Stone (IAEA INDC(NDS)-0658 and 0650). For Zn the quadrupole moment is from Stone's later table (INDC(NDS)-0833).", "lab_check": "For transition-metal guests' own nuclei, the method missed its check against 28 measured couplings: HSE06's median error in a coupling's size was 39%, with 8 within 30%. DD-PBE0's was 39%, r²SCAN's 51% and PBEsol's 48%. Even the 16 d³ and d⁵ ions of V to Fe, which have little orbital moment, were all too small in size in HSE06, by 30 to 57%. The 5 d⁷ and d⁸ ions of Co, Ni and Cu, whose orbital term is left out, were all too large, by 15 to 216%. For nuclei other than transition-metal guests' own, the method passed its check against 73 measured couplings of 45 centres: HSE06's median error in a coupling's size was 7%, with 65 within 30%. DD-PBE0's was 7%, r²SCAN's 10% and PBEsol's 19%. HSE06's median error in 16 measured quadrupole couplings' sizes was 8%, and 58 of 71 centres had the point group of their source's model. Signs weren't checked, and many of the measured values were read from abstracts or from others' tables. Another 8 measured centres have no finished calculation.", "known_error": "In tests in HSE06 on a few centres, the largest coupling of the atom with the most spin changed by up to 7% in a cell twice as large (5 centres, in SiC, AlN, Si₃N₄ and HfO₂), by up to 3% with a higher cutoff and finer grids (9 centres), and by under 1% when relaxed further (10). In the first two of those tests, weaker couplings changed by up to 11% and 6%. All of those were at the Γ point. For five more centres in smaller cells of InGaZnO₄, In₂O₃ and ZnO, three of them at a mean-value point, the higher cutoff and finer grids changed none by over 4%. In narrower gaps the spin reaches further, and the errors are larger: for Se⁺ in Si, in PBEsol, 512 sites on a mesh changed the nearest Si's coupling by about 20%, and a weaker one by over a factor of two. Each PAW file was tested on a few small radicals or free ions, against all-electron X2C in PySCF in the same functional, with the coupling's operator by our own code. Each isotope below has VASP's error in a for the worst test with s-like spin, and for the worst with pure p or d spin, whose a comes from polarisation alone, where there was such a test. Those errors are percentages of the all-electron HSE06 value, and a positive one lies on the side away from zero. With p or d spin, much of r²SCAN's and PBEsol's difference from HSE06 in a is this error in the core's treatment, so b and the atoms' spins compare the functionals more fairly. The field gradients weren't tested in that way. Quadrupole couplings of B, Zn, Ga, Ge and In may be somewhat off. Searching 61 defects again, with three times the random moves, found a lower state at 7 of their 183 stable charges (4%).", "definitions": "Couplings are for H = S·A·I, with the state's whole spin S, and include the sign of the isotope's magnetic moment. The isotropic part a is the contact term. The axial part b is half of the dipolar principal value of largest size, so an axial tensor has a + 2b along its axis and a − b across it. At g = 2, 28.0 MHz splits a line by 1 mT. Vzz is the electric field gradient's principal value of largest size, and η is |Vxx − Vyy|/|Vzz|. In the methods other than HSE06, b and Vzz are from the principal values whose axes lie nearest to HSE06's. An atom's spin is the net spin, in electrons, of all the space that is nearer to it than to any other atom, so a vacancy's is shared among its neighbours. The parts by angular momentum are those within its PAW sphere, which misses much of a diffuse orbital and can take in some of a neighbour's. Places are in Å from the defect's middle. They and the axes are in the Cartesian frame of the primitive cell below. A small v is a vacancy.", "notes": ["Spin lies in the d shell of Ag. Except in high-spin d⁵ and octahedral d³, the missing orbital term can change its couplings by up to a factor of three, or even their sign."], "structure_in_HSE06": {"in_words": "One Ag lies 0.32 Å from a 4-fold site of Zn, with 4 O at 2.08 to 2.29 Å. One Mg lies on a 4-fold site of Zn, with 4 O at 1.92 to 1.96 Å. Those two atoms are 3.37 Å apart.", "atoms_as_element_x_y_z_spin": ["Ag -0.70 1.53 -0.09 0.45", "Mg 0.70 -1.53 0.09 0.00", "O 0.87 0.25 -0.60 0.14", "O 2.32 -2.40 -0.55 0.00", "O -0.93 -2.37 -0.56 0.00", "O 0.69 -1.43 2.04 0.00", "O -1.03 3.52 -0.59 0.16", "O -0.89 1.42 2.13 0.13", "O -2.62 0.41 -0.63 0.06"]}, "spin_on_all_atoms_by_element": {"HSE06": {"Ag": 0.45, "Mg": 0.0, "O": 0.54, "Zn": 0.01}, "DD-PBE0": {"Ag": 0.44, "Mg": 0.0, "O": 0.54, "Zn": 0.02}, "r²SCAN": {"Ag": 0.37, "Mg": 0.0, "O": 0.58, "Zn": 0.05}, "PBEsol": {"Ag": 0.33, "Mg": 0.0, "O": 0.59, "Zn": 0.08}, "PBEsol on the mesh": {"Ag": 0.34, "Mg": 0.0, "O": 0.59, "Zn": 0.07}}, "isotopes": {"¹⁰⁷Ag": {"I": "1/2", "γ/2π_MHz/T": -1.731, "natural_abundance_percent": 51.839, "tests_on_radicals": {"with pure d spin": {"all_electron_a_in_HSE06_MHz": 108, "VASP's_error_percent": {"HSE06": 2}}, "with s-like spin": {"all_electron_a_in_HSE06_MHz": -1759, "VASP's_error_percent": {"HSE06": 1, "r²SCAN": 1, "PBEsol": 0}}, "VASP's_error_in_b_in_HSE06_percent": 1}}, "²⁵Mg": {"I": "5/2", "γ/2π_MHz/T": -2.608, "Q_barn": 0.199, "natural_abundance_percent": 10.0, "tests_on_radicals": {"with s-like spin": {"all_electron_a_in_HSE06_MHz": -177, "VASP's_error_percent": {"HSE06": 0, "r²SCAN": -6, "PBEsol": 0}}, "VASP's_error_in_b_in_HSE06_percent": 1}}, "¹⁷O": {"I": "5/2", "γ/2π_MHz/T": -5.774, "Q_barn": -0.0256, "natural_abundance_percent": 0.038, "tests_on_radicals": {"with s-like spin": {"all_electron_a_in_HSE06_MHz": -275, "VASP's_error_percent": {"HSE06": 3, "r²SCAN": 15, "PBEsol": 6}}, "with pure p spin": {"all_electron_a_in_HSE06_MHz": -58.8, "VASP's_error_percent": {"HSE06": 5, "r²SCAN": 69, "PBEsol": 19}}, "VASP's_error_in_b_in_HSE06_percent": 2}}, "⁶⁷Zn": {"I": "5/2", "γ/2π_MHz/T": 2.669, "Q_barn": 0.122, "natural_abundance_percent": 4.1, "tests_on_radicals": {"with s-like spin": {"all_electron_a_in_HSE06_MHz": 577, "VASP's_error_percent": {"HSE06": -2, "r²SCAN": -1, "PBEsol": 0}}, "VASP's_error_in_b_in_HSE06_percent": 3}}}, "about_the_shells": "No symmetry was imposed on the runs. The approximate point group has those of the crystal's operations that keep the nearby atoms within 0.07 Å (0.2 Å in a flexible network, if its bonds match), and the main spins and their couplings within 15%, in HSE06 or on a mesh if one was run. Spins and tensors are averaged over it, since the supercell and its k-point often have less symmetry than the defect. Where they split like nuclei by more than that, the group found is too low. A shell is the nuclei of one element that lie about as far from the defect's middle and whose principal values match within about 5% of the largest, by symmetry or by chance. Its values are their mean, and its place, neighbours and axis are those of one of them. Only the defect's own atoms, those with the most spin and the most strongly coupled are given, and none that lies nearly as close to the defect's image in the next cell. The values are for one frozen structure, whose spin can be gathered on fewer atoms than ESR finds. A real centre that hops or tunnels between like distortions shows their average, and one on another of the host's sites may differ.", "approximate_point_group": "C1", "shells": [{"nucleus": "¹⁰⁷Ag", "count": 1, "role": "the defect's own and the one with the most spin in HSE06", "place_Å": "-0.70 1.53 -0.09", "neighbours": "4 O at 2.08 to 2.29 Å", "spin_on_each_atom": {"HSE06": 0.449, "DD-PBE0": 0.443, "r²SCAN": 0.368, "PBEsol": 0.329, "PBEsol on the mesh": 0.342}, "spin_in_its_sphere_in_HSE06": {"s": -0.001, "p": 0.003, "d": 0.432}, "isotropic_a_MHz": {"HSE06": 59.0, "DD-PBE0": 56.3, "r²SCAN": 38.1, "PBEsol": 6.07, "PBEsol on the mesh": 10.9}, "core's_part_of_a_in_HSE06_MHz": 16.4, "axial_b_MHz": {"HSE06": -26.3, "DD-PBE0": -25.9, "r²SCAN": -21.2, "PBEsol": -18.2, "PBEsol on the mesh": -18.9}, "principal_values_in_HSE06_MHz": [99.8, 70.8, 6.35], "axis_of_b_in_HSE06": "-0.48 0.88 -0.02"}, {"nucleus": "²⁵Mg", "count": 1, "role": "the defect's own", "place_Å": "0.70 -1.53 0.09", "from_the_nearest_atom_with_the_most_spin_Å": 3.37, "neighbours": "4 O at 1.92 to 1.96 Å", "spin_on_each_atom": {"HSE06": -0.002, "DD-PBE0": -0.002, "r²SCAN": -0.001, "PBEsol": 0.0, "PBEsol on the mesh": -0.001}, "isotropic_a_MHz": {"HSE06": 0.65, "DD-PBE0": 0.63, "r²SCAN": 0.6, "PBEsol": 0.35, "PBEsol on the mesh": 0.58}, "axial_b_MHz": {"HSE06": -0.12, "DD-PBE0": -0.12, "r²SCAN": -0.11, "PBEsol": -0.11, "PBEsol on the mesh": -0.11}, "principal_values_in_HSE06_MHz": [0.79, 0.76, 0.41], "axis_of_b_in_HSE06": "-0.24 0.96 -0.14", "quadrupole_coupling_eQVzz/h_MHz": {"HSE06": -2.82, "DD-PBE0": -2.81, "r²SCAN": -2.79, "PBEsol": -2.69, "PBEsol on the mesh": -2.68}, "η_in_HSE06": 0.63}, {"nucleus": "¹⁷O", "count": 1, "place_Å": "-1.03 3.52 -0.59", "from_the_nearest_atom_with_the_most_spin_Å": 2.08, "neighbours": "3 Zn at 1.94 to 1.99 Å and 1 Ag at 2.08 Å", "spin_on_each_atom": {"HSE06": 0.162, "DD-PBE0": 0.162, "r²SCAN": 0.154, "PBEsol": 0.141, "PBEsol on the mesh": 0.143}, "spin_in_its_sphere_in_HSE06": {"s": 0.004, "p": 0.14}, "isotropic_a_MHz": {"HSE06": -25.0, "DD-PBE0": -23.8, "r²SCAN": -28.6, "PBEsol": -11.5, "PBEsol on the mesh": -13.2}, "core's_part_of_a_in_HSE06_MHz": 23.3, "axial_b_MHz": {"HSE06": -27.3, "DD-PBE0": -27.2, "r²SCAN": -25.5, "PBEsol": -22.4, "PBEsol on the mesh": -22.6}, "principal_values_in_HSE06_MHz": [-79.6, 2.42, 2.27], "axis_of_b_in_HSE06": "0.29 0.81 -0.51", "quadrupole_coupling_eQVzz/h_MHz": {"HSE06": -2.23, "DD-PBE0": -2.22, "r²SCAN": -1.95, "PBEsol": -1.68, "PBEsol on the mesh": -1.68}, "η_in_HSE06": 0.25}, {"nucleus": "¹⁷O", "count": 1, "place_Å": "-0.89 1.42 2.13", "from_the_nearest_atom_with_the_most_spin_Å": 2.23, "neighbours": "3 Zn at 1.95 to 1.96 Å and 1 Ag at 2.23 Å", "spin_on_each_atom": {"HSE06": 0.129, "DD-PBE0": 0.129, "r²SCAN": 0.117, "PBEsol": 0.104, "PBEsol on the mesh": 0.109}, "spin_in_its_sphere_in_HSE06": {"s": 0.005, "p": 0.115}, "isotropic_a_MHz": {"HSE06": -29.9, "DD-PBE0": -29.0, "r²SCAN": -29.0, "PBEsol": -18.4, "PBEsol on the mesh": -16.3}, "core's_part_of_a_in_HSE06_MHz": 18.8, "axial_b_MHz": {"HSE06": -22.1, "DD-PBE0": -22.0, "r²SCAN": -19.5, "PBEsol": -16.6, "PBEsol on the mesh": -17.3}, "principal_values_in_HSE06_MHz": [-74.1, -7.81, -7.76], "axis_of_b_in_HSE06": "-0.20 -0.13 0.97", "quadrupole_coupling_eQVzz/h_MHz": {"HSE06": -1.8, "DD-PBE0": -1.78, "r²SCAN": -1.51, "PBEsol": -1.41, "PBEsol on the mesh": -1.35}, "η_in_HSE06": 0.45}, {"nucleus": "¹⁷O", "count": 1, "place_Å": "0.87 0.25 -0.60", "from_the_nearest_atom_with_the_most_spin_Å": 2.09, "neighbours": "1 Mg at 1.92 Å, 2 Zn at 1.97 to 1.99 Å and 1 Ag at 2.09 Å", "spin_on_each_atom": {"HSE06": 0.142, "DD-PBE0": 0.141, "r²SCAN": 0.136, "PBEsol": 0.125, "PBEsol on the mesh": 0.128}, "spin_in_its_sphere_in_HSE06": {"s": 0.004, "p": 0.122}, "isotropic_a_MHz": {"HSE06": -20.7, "DD-PBE0": -19.6, "r²SCAN": -23.9, "PBEsol": -9.06, "PBEsol on the mesh": -10.6}, "core's_part_of_a_in_HSE06_MHz": 20.2, "axial_b_MHz": {"HSE06": -24.1, "DD-PBE0": -24.0, "r²SCAN": -22.7, "PBEsol": -19.9, "PBEsol on the mesh": -20.3}, "principal_values_in_HSE06_MHz": [-69.0, 3.81, 3.15], "axis_of_b_in_HSE06": "0.85 -0.13 -0.52", "quadrupole_coupling_eQVzz/h_MHz": {"HSE06": -2.78, "DD-PBE0": -2.77, "r²SCAN": -2.56, "PBEsol": -2.36, "PBEsol on the mesh": -2.42}, "η_in_HSE06": 0.82}, {"nucleus": "¹⁷O", "count": 1, "place_Å": "-2.62 0.41 -0.63", "from_the_nearest_atom_with_the_most_spin_Å": 2.29, "neighbours": "3 Zn at 1.94 Å and 1 Ag at 2.29 Å", "spin_on_each_atom": {"HSE06": 0.056, "DD-PBE0": 0.058, "r²SCAN": 0.075, "PBEsol": 0.08, "PBEsol on the mesh": 0.081}, "spin_in_its_sphere_in_HSE06": {"s": 0.002, "p": 0.051}, "isotropic_a_MHz": {"HSE06": -11.1, "DD-PBE0": -10.8, "r²SCAN": -15.4, "PBEsol": -11.2, "PBEsol on the mesh": -9.72}, "core's_part_of_a_in_HSE06_MHz": 8.45, "axial_b_MHz": {"HSE06": -10.2, "DD-PBE0": -10.3, "r²SCAN": -12.7, "PBEsol": -12.9, "PBEsol on the mesh": -13.0}, "principal_values_in_HSE06_MHz": [-31.5, -0.98, -0.93], "axis_of_b_in_HSE06": "0.86 0.52 0.01", "quadrupole_coupling_eQVzz/h_MHz": {"HSE06": 1.06, "DD-PBE0": 1.06, "r²SCAN": 1.06, "PBEsol": 1.06, "PBEsol on the mesh": 1.0}, "η_in_HSE06": 0.58}, {"nucleus": "¹⁷O", "count": 1, "place_Å": "-0.92 1.40 -3.13", "from_the_nearest_atom_with_the_most_spin_Å": 3.05, "neighbours": "4 Zn at 1.98 to 2.00 Å", "spin_on_each_atom": {"HSE06": 0.011, "DD-PBE0": 0.011, "r²SCAN": 0.013, "PBEsol": 0.015, "PBEsol on the mesh": 0.014}, "spin_in_its_sphere_in_HSE06": {"s": 0.001, "p": 0.009}, "isotropic_a_MHz": {"HSE06": -4.21, "DD-PBE0": -4.21, "r²SCAN": -5.23, "PBEsol": -6.04, "PBEsol on the mesh": -4.19}, "core's_part_of_a_in_HSE06_MHz": 1.45, "axial_b_MHz": {"HSE06": -2.02, "DD-PBE0": -2.03, "r²SCAN": -2.28, "PBEsol": -2.38, "PBEsol on the mesh": -2.37}, "principal_values_in_HSE06_MHz": [-8.26, -2.25, -2.11], "axis_of_b_in_HSE06": "0.47 0.29 0.83", "quadrupole_coupling_eQVzz/h_MHz": {"HSE06": 0.6, "DD-PBE0": 0.6, "r²SCAN": 0.61, "PBEsol": 0.61, "PBEsol on the mesh": 0.6}, "η_in_HSE06": 0.16}, {"nucleus": "⁶⁷Zn", "count": 1, "place_Å": "-0.97 3.30 -2.57", "from_the_nearest_atom_with_the_most_spin_Å": 3.06, "neighbours": "4 O at 1.96 to 1.99 Å", "spin_on_each_atom": {"HSE06": 0.003, "DD-PBE0": 0.004, "r²SCAN": 0.006, "PBEsol": 0.008, "PBEsol on the mesh": 0.008}, "spin_in_its_sphere_in_HSE06": {"s": -0.001, "p": -0.001, "d": 0.005}, "isotropic_a_MHz": {"HSE06": -5.62, "DD-PBE0": -5.53, "r²SCAN": -6.33, "PBEsol": -4.66, "PBEsol on the mesh": -4.08}, "axial_b_MHz": {"HSE06": 0.67, "DD-PBE0": 0.69, "r²SCAN": 0.92, "PBEsol": 0.96, "PBEsol on the mesh": 0.96}, "principal_values_in_HSE06_MHz": [-6.54, -6.03, -4.28], "axis_of_b_in_HSE06": "0.02 0.62 0.79", "quadrupole_coupling_eQVzz/h_MHz": {"HSE06": 5.63, "DD-PBE0": 5.62, "r²SCAN": 5.23, "PBEsol": 4.99, "PBEsol on the mesh": 5.03}, "η_in_HSE06": 0.83}], "agreement_between_methods": {"about": "Each is against HSE06. The overlap is 1 − Σ|s − s′|/Σ(|s| + |s′|) over all atoms, and is 1 where their spins are the same. The counts and the mean are over the shells above that have a principal value of 5 MHz or more in HSE06, and the mean is of the changes' sizes, in the principal value whose axis lies nearest to that of HSE06's largest. DD-PBE0 has nearly HSE06's share of exact exchange in this host, so their agreement is little test.", "DD-PBE0": {"overlap_of_the_atoms'_spins": 0.99, "shells_with_the_same_sign_of_a": "7 of 7", "same_strongest_shell": true, "mean_change_in_the_largest_principal_value_percent": 1}, "r²SCAN": {"overlap_of_the_atoms'_spins": 0.89, "shells_with_the_same_sign_of_a": "7 of 7", "same_strongest_shell": false, "mean_change_in_the_largest_principal_value_percent": 15}, "PBEsol": {"overlap_of_the_atoms'_spins": 0.82, "shells_with_the_same_sign_of_a": "7 of 7", "same_strongest_shell": false, "mean_change_in_the_largest_principal_value_percent": 30}}, "host_crystal": {"space_group": "P6_3mc", "primitive_cell_Å": ["3.2354 0.0000 0.0000", "-1.6177 2.8020 0.0000", "0.0000 0.0000 5.2115"], "supercell_matrix": [[2, 4, -1], [1, -3, -1], [-4, -3, -1]], "nearest_image_Å": 12.4}, "run_times": ["a rough start in PBEsol or PBEsol+U, an HSE06 relaxation, and the couplings in HSE06 and then in the three other methods, and in PBEsol on a mesh, in VASP (140 atoms): 7,373 s on 32 vCPUs (AMD EPYC)."]}